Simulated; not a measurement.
{"material": "HfO2 with Ca on 3.12% of the cation sites and compensating vacancies on 1.56% of the O sites, as a (111) film at -2% biaxial strain", "wanted": "its permittivity, stiffness and piezoelectric constants", "series": ["Fluorite oxides with 1 Ca on cation sites and 1 anion vacancy, in a cell of 32 formula units, as a (111) film at -2% strain: the host changes", "HfO2 with 1 X on cation sites and 1 anion vacancy, in a cell of 32 formula units, as a (111) film at -2% strain: the element X changes", "HfO2 with 1 Ca on cation sites and 1 anion vacancy, in a cell of 32 formula units, as a (111) film: the strain changes", "HfO2 with n Ca on cation sites and n anion vacancies, in a cell of 32 formula units, as a (111) film at -2% strain: the number n changes"], "method": "Plane-wave PAW DFT in our DFT code, at 0 K, in a neutral periodic cell of 32 formula units, Hf31CaO63, with a smooth cutoff centred at 570 eV (510 in HSE06). Structures were searched with the learned potential PET-MAD, and relaxed on the forces of r²SCAN+rVV10. The cations are in one fixed quasi-random arrangement. Vacancies and guest anions are on the lowest sites that a search of each stress-free phase found. The search for the tetragonal phase leans against forms in which Hf and Zr lose their eighth bond, so such a form can lie lower. The film is a bulk cell with no surfaces, whose plane is held at this strain from the same composition's stress-free polar phase (positive is tensile). It can stretch and shear out of that plane. The other phases are clamped to that plane, each in the lowest of the orientations that fit it best. One that wasn't found may last in an orientation that fits less well. Values in r²SCAN, PBEsol and LDA are each relaxed again in that functional, on its own lattice. Gaps are between the last filled and the first empty level on four k-points that include Γ, after a search for lower electronic states, and HSE06's are on the r²SCAN+rVV10 structures. Optical permittivities and Born charges are by perturbation theory, on k-points that our DFT code refines. The ions' harmonic response, the stiffness and the Berry phases are by finite differences on the k-point (¼, ¼, ¼).", "definitions": "Permittivities are relative and at fixed strain, stiffnesses are at fixed field, and piezoelectric constants are the proper ones. All are those of one domain, with no part from moving walls, hopping defects or a change of phase. Axes 1, 2 and 3 are x, y and z, which lie along or near each cell's a, b and c. In the polar phase a is the long axis, and c points along the polarisation as counted from the fluorite structure. The tetragonal phase has a cell like the fluorite's, and its fourfold axis is that of its largest shift, which is usually a. d33f is along the normal of the film, with the plane across it clamped. A mean is a third of the trace. Stiffnesses are the slopes of the stress in the strained state, and C13 is that of σ3. The effective polar frequency is that at which one vibration with all the Born charges' strength would give the ions' part of the permittivity. The shifts are means along axis 3, for a field or a strain along it, and linearity is tested only there. Coordinations are Hoppe's effective ones.", "known_errors": ["Mean errors of r²SCAN+rVV10 against measurements at room temperature, with marks that were set beforehand: monoclinic and polar fluorites' static permittivity, 17% on 4 values (mark 25%); bulk yttria-stabilised zirconia's static permittivity, 21% on 4 values (mark 20%) and 44% on 1 change with doping, which misses; doped tetragonal and cubic films' static permittivity, 41% on 6 values (mark 25%), which misses; yttria-stabilised zirconia's optical permittivity, 9% on 1 value (mark 10%).", "For HfO2 and its alloys alone, the sizes were off by these amounts: static permittivity −31 to +145% (8 values).", "For ZrO2 and its alloys alone, the sizes were off by these amounts: static permittivity −11 to +27% (6 values); optical permittivity +9% (1 value).", "Laboratories differ by up to about half on these permittivities. Stiffnesses, piezoelectric constants, strained films and uncompensated vacancies weren't checked against measurements.", "Against denser k-meshes, in one or two doped cells, the semilocal permittivities, stiffnesses and e33 moved by 0.2% at most, and the shears' e by under 2%, but the one k-point splits tetragonal HfO2's two equal principal values by up to 6%.", "In 16 polar cells VASP, along our DFT code's patterns of shifts, differed on average by 2.9% in the ions' part of ε33, 3.7% in e33 and 0.6% in C33.", "In 3 doped hafnias, the standard deviation between two or three quasi-random arrangements was 0 to 2% in the monoclinic phase's mean static permittivity, 1 to 5% in the polar one's, 18 to 39% in the tetragonal one's and 7 to 43% in e33.", "In 5 doped zirconias, the standard deviation between two or three quasi-random arrangements was 0 to 1% in the monoclinic phase's mean static permittivity, 1 to 10% in the polar one's, 2 to 7% in the tetragonal one's and 3 to 32% in e33."], "doubts": ["Some of these results are doubtful; see the notes after them."], "phases": {"polar orthorhombic (Pca2₁)": {"mean_static_permittivity": {"r²SCAN+rVV10": 20.0, "r²SCAN": 20.6, "PBEsol": 21.3, "LDA": 20.3}, "static_permittivity_normal_to_the_film": {"r²SCAN+rVV10": 21.7, "r²SCAN": 22.5, "PBEsol": 23.1, "LDA": 21.8}, "static_permittivity_11_22_33": {"r²SCAN+rVV10": [17.8, 20.9, 21.4], "r²SCAN": [18.3, 21.6, 21.9], "PBEsol": [18.9, 22.6, 22.4], "LDA": [18.1, 21.6, 21.3]}, "mean_optical_permittivity": {"r²SCAN+rVV10": 4.68, "r²SCAN": 4.66, "PBEsol": 5.08, "LDA": 5.11}, "e33_C_per_m2": {"r²SCAN+rVV10": -1.69, "r²SCAN": -1.47, "PBEsol": -1.59, "LDA": -1.82}, "e31_C_per_m2": {"r²SCAN+rVV10": -1.05, "r²SCAN": -1.2, "PBEsol": -1.01, "LDA": -0.83}, "e32_C_per_m2": {"r²SCAN+rVV10": -1.55, "r²SCAN": -1.5, "PBEsol": -1.49, "LDA": -1.5}, "e15_C_per_m2": {"r²SCAN+rVV10": -0.11, "r²SCAN": -0.15, "PBEsol": -0.11, "LDA": -0.05}, "e24_C_per_m2": {"r²SCAN+rVV10": 0.62, "r²SCAN": 0.63, "PBEsol": 0.67, "LDA": 0.69}, "d33f_pm_per_V": {"r²SCAN+rVV10": -3.05, "r²SCAN": -3.34, "PBEsol": -3.1, "LDA": -2.71}, "C11_C22_C33_GPa": {"r²SCAN+rVV10": [440, 414, 400], "r²SCAN": [423, 415, 407], "PBEsol": [418, 396, 385], "LDA": [450, 414, 394]}, "C23_C13_C12_GPa": {"r²SCAN+rVV10": [140, 142, 181], "r²SCAN": [141, 135, 172], "PBEsol": [137, 139, 174], "LDA": [145, 155, 193]}, "C44_C55_C66_GPa": {"r²SCAN+rVV10": [96, 98, 136], "r²SCAN": [94, 92, 132], "PBEsol": [89, 90, 128], "LDA": [93, 98, 137]}, "gap_eV": {"r²SCAN+rVV10": 4.09, "r²SCAN": 4.17, "PBEsol": 3.68, "LDA": 3.63, "HSE06": 5.27}, "lattice_constants_A": {"r²SCAN+rVV10": [5.19, 4.988, 5.031], "r²SCAN": [5.204, 5.001, 5.048], "PBEsol": [5.187, 4.989, 5.031], "LDA": [5.141, 4.949, 4.986]}, "what_explains_them_in_r²SCAN+rVV10": {"angles_deg": [88.4, 88.6, 88.6], "volume_per_cation_site_A3": 32.53, "density_g_per_cm3": 10.499, "by_element": {"Ca": {"coordination": 5.9, "bond_A": 2.275, "bader_charge_e": 1.57, "mean_born_charge_e": 2.57, "shift_against_O_pm_per_MV_per_cm": 0.76, "shift_against_O_pm_per_percent_of_strain": -1.9}, "Hf": {"coordination": 6.7, "bond_A": 2.115, "bader_charge_e": 2.72, "mean_born_charge_e": 5.17, "shift_against_O_pm_per_MV_per_cm": 0.69, "shift_against_O_pm_per_percent_of_strain": -1.17}, "O": {"coordination": 3.4, "bond_A": 2.116, "bader_charge_e": -1.36, "mean_born_charge_e": -2.59}}, "mean_stress_in_the_plane_GPa": -8.4, "anions'_mean_polar_shift_A": 0.287, "vacancies'_and_guest_anions'_sites": [{"what": "anion vacancy", "bonded_sites": ["Ca", "Hf", "Hf"], "nearest_dopant_A": 2.0}], "effective_polar_frequency_per_cm": 320, "ions'_part_of_the_permittivity_33": {"linear": 16.8, "between fields of ±1 MV/cm": 16.8}, "with_the_ions_clamped": {"e33_C_per_m2": 0.58, "C33_GPa": 467}, "ions'_part_of_e33_C_per_m2": {"linear": -2.27, "between strains of ±0.5%": -2.28}}}, "tetragonal (P4₂/nmc)": {"orientation": "It has its fourfold axis at about 55° to the film's normal.", "mean_static_permittivity": {"r²SCAN+rVV10": 32.2, "r²SCAN": 38.7, "LDA": 31.3}, "static_permittivity_normal_to_the_film": {"r²SCAN+rVV10": 36.2, "r²SCAN": 50.2, "PBEsol": 15.6, "LDA": 35.2}, "static_permittivity's_principal_values": {"r²SCAN+rVV10": [16.5, 33.0, 47.2], "r²SCAN": [16.4, 34.8, 65.1], "PBEsol": [15.0, 16.3, 29.2], "LDA": [17.2, 31.4, 45.4]}, "mean_optical_permittivity": {"r²SCAN+rVV10": 4.58, "r²SCAN": 4.54, "PBEsol": 4.86, "LDA": 5.0}, "gap_eV": {"r²SCAN+rVV10": 4.6, "r²SCAN": 4.63, "PBEsol": 4.2, "LDA": 4.13, "HSE06": 5.76}, "lattice_constants_A": {"r²SCAN+rVV10": [5.236, 5.095, 5.095], "r²SCAN": [5.266, 5.113, 5.116], "PBEsol": [5.24, 5.103, 5.104], "LDA": [5.169, 5.052, 5.05]}, "share_of_Hf_and_Zr_with_eight_bonds_of_those_that_vacancies_allow": {"r²SCAN+rVV10": 0.18, "r²SCAN": 0.18, "PBEsol": 0.07, "LDA": 0.22}, "what_explains_them_in_r²SCAN+rVV10": {"angles_deg": [86.6, 87.4, 86.9], "volume_per_cation_site_A3": 33.84, "density_g_per_cm3": 10.091, "by_element": {"Ca": {"coordination": 6.5, "bond_A": 2.327, "bader_charge_e": 1.58, "mean_born_charge_e": 2.54, "shift_against_O_pm_per_MV_per_cm": 0.73}, "Hf": {"coordination": 6.3, "bond_A": 2.12, "bader_charge_e": 2.72, "mean_born_charge_e": 5.08, "shift_against_O_pm_per_MV_per_cm": 1.42}, "O": {"coordination": 3.2, "bond_A": 2.126, "bader_charge_e": -1.37, "mean_born_charge_e": -2.54}}, "mean_stress_in_the_plane_GPa": 1.5, "anions'_mean_tetragonal_shift_along_a_b_c_A": [0.32, 0.0, 0.01], "vacancies'_and_guest_anions'_sites": [{"what": "anion vacancy", "bonded_sites": ["Ca", "Hf", "Hf", "Hf"], "nearest_dopant_A": 2.0}], "effective_polar_frequency_per_cm": 228, "ions'_part_of_the_permittivity_33": {"linear": 31.1, "between fields of ±1 MV/cm": 32.7}}}, "monoclinic (P2₁/c)": {"orientation": "It has its long axis (when stress-free) at about 55° to the film's normal, its twofold axis at about 55° to the film's normal and the normal within its acute angle.", "mean_static_permittivity": {"r²SCAN+rVV10": 20.4, "r²SCAN": 20.4, "PBEsol": 20.9, "LDA": 20.5}, "static_permittivity_normal_to_the_film": {"r²SCAN+rVV10": 19.7, "r²SCAN": 19.7, "PBEsol": 20.3, "LDA": 19.9}, "static_permittivity's_principal_values": {"r²SCAN+rVV10": [15.0, 19.9, 26.4], "r²SCAN": [14.8, 20.1, 26.4], "PBEsol": [15.6, 20.4, 26.6], "LDA": [15.6, 19.8, 26.1]}, "mean_optical_permittivity": {"r²SCAN+rVV10": 4.52, "r²SCAN": 4.49, "PBEsol": 4.88, "LDA": 4.92}, "gap_eV": {"r²SCAN+rVV10": 4.32, "r²SCAN": 4.4, "PBEsol": 3.91, "LDA": 3.86, "HSE06": 5.5}, "lattice_constants_A": {"r²SCAN+rVV10": [5.025, 5.139, 5.341], "r²SCAN": [5.038, 5.154, 5.364], "PBEsol": [5.026, 5.141, 5.345], "LDA": [4.983, 5.097, 5.286]}, "what_explains_them_in_r²SCAN+rVV10": {"angles_deg": [83.6, 87.0, 88.8], "volume_per_cation_site_A3": 34.21, "density_g_per_cm3": 9.982, "by_element": {"Ca": {"coordination": 5.7, "bond_A": 2.254, "bader_charge_e": 1.57, "mean_born_charge_e": 2.56, "shift_against_O_pm_per_MV_per_cm": 0.47}, "Hf": {"coordination": 6.3, "bond_A": 2.108, "bader_charge_e": 2.72, "mean_born_charge_e": 5.14, "shift_against_O_pm_per_MV_per_cm": 0.45}, "O": {"coordination": 3.3, "bond_A": 2.113, "bader_charge_e": -1.36, "mean_born_charge_e": -2.57}}, "mean_stress_in_the_plane_GPa": -3.4, "vacancies'_and_guest_anions'_sites": [{"what": "anion vacancy", "bonded_sites": ["Ca", "Hf", "Hf"], "nearest_dopant_A": 2.1}], "effective_polar_frequency_per_cm": 307, "ions'_part_of_the_permittivity_33": {"linear": 11.2, "between fields of ±1 MV/cm": 11.2}}}}, "changes": {"from": "HfO2 with Ca on 3.12% of the cation sites and compensating vacancies on 1.56% of the O sites, as a (111) film at 0% biaxial strain", "the polar phase's static permittivity normal to the film": {"r²SCAN+rVV10": 0.5, "r²SCAN": 0.6, "PBEsol": 0.5, "LDA": 0.4, "methods_agree_on_the_sign": "yes"}, "the polar phase's e33, in C/m²": {"r²SCAN+rVV10": -0.39, "r²SCAN": -0.3, "PBEsol": -0.37, "LDA": -0.46, "methods_agree_on_the_sign": "yes"}, "the polar phase's d33 with its plane clamped, in pm/V": {"r²SCAN+rVV10": -1.17, "r²SCAN": -1.2, "PBEsol": -1.27, "LDA": -1.24, "methods_agree_on_the_sign": "yes"}, "the tetragonal phase's static permittivity normal to the film, with its fourfold axis at about 55° to the film's normal": {"r²SCAN+rVV10": 1.5, "r²SCAN": 15.5, "LDA": -1.2, "methods_agree_on_the_sign": "no", "note": "In at least one method the other case's tetragonal cell is far from its pure phase."}, "the monoclinic phase's static permittivity normal to the film, with its long axis (when stress-free) at about 55° to the film's normal, its twofold axis at about 55° to the film's normal and the normal within its acute angle": {"r²SCAN+rVV10": -0.5, "r²SCAN": -0.6, "PBEsol": -0.5, "LDA": -0.1, "methods_agree_on_the_sign": "too close to tell", "note": "In at least one method the other case's monoclinic cell is far from its pure phase."}}, "r²SCAN+rVV10_structure_of_the_polar_phase": {"cell_A": [[10.378, 0.133, 0.138], [0.117, 9.974, 0.138], [0.117, 0.133, 10.061]], "fractional_positions": {"Ca": "0.9882 0.9942 0.9915", "Hf": "0.9823 0.9919 0.5011; 0.0145 0.7582 0.7531; 0.0146 0.7595 0.2501; 0.9856 0.4870 0.9977; 0.9824 0.4959 0.5030; 0.0146 0.2564 0.7465; 0.0123 0.2667 0.2699; 0.7660 0.9871 0.7476; 0.7680 0.9887 0.2463; 0.7357 0.7610 0.0023; 0.7329 0.7609 0.4999; 0.7656 0.4882 0.7510; 0.7653 0.4910 0.2476; 0.7316 0.2553 0.0002; 0.7292 0.2577 0.4996; 0.4816 0.9904 0.0010; 0.4816 0.9906 0.5007; 0.5172 0.7584 0.7519; 0.5169 0.7601 0.2526; 0.4894 0.4965 0.9983; 0.4842 0.4935 0.4980; 0.5181 0.2575 0.7493; 0.5166 0.2571 0.2509; 0.2621 0.9855 0.7541; 0.2628 0.9863 0.2527; 0.2313 0.7584 0.0009; 0.2308 0.7598 0.5011; 0.2655 0.4917 0.7460; 0.2662 0.4914 0.2466; 0.2511 0.2639 0.9906; 0.2358 0.2593 0.4979", "O": "0.8655 0.8478 0.8710; 0.8799 0.8494 0.6228; 0.8700 0.8558 0.3771; 0.8722 0.8388 0.1299; 0.9346 0.5810 0.8153; 0.8131 0.5883 0.5693; 0.9325 0.5859 0.3175; 0.8142 0.5807 0.0629; 0.8710 0.3466 0.8768; 0.8795 0.3525 0.6248; 0.8665 0.3561 0.3799; 0.8891 0.3462 0.1272; 0.9301 0.0849 0.7867; 0.8089 0.0831 0.5569; 0.9387 0.0866 0.3082; 0.8134 0.0926 0.0729; 0.6159 0.8954 0.8758; 0.6293 0.8950 0.6249; 0.6172 0.8951 0.3745; 0.6289 0.8982 0.1254; 0.6831 0.6587 0.8191; 0.5625 0.6621 0.5656; 0.6846 0.6601 0.3187; 0.5651 0.6619 0.0701; 0.6184 0.3941 0.8726; 0.6309 0.3958 0.6241; 0.6168 0.3949 0.3727; 0.6350 0.3935 0.1243; 0.6818 0.1583 0.8190; 0.5614 0.1596 0.5685; 0.6839 0.1611 0.3182; 0.5579 0.1613 0.0662; 0.3705 0.8529 0.8780; 0.3785 0.8523 0.6276; 0.3689 0.8524 0.3783; 0.3819 0.8528 0.1264; 0.4333 0.5881 0.8147; 0.3144 0.5877 0.5656; 0.4322 0.5864 0.3127; 0.3144 0.5834 0.0644; 0.3741 0.3578 0.8703; 0.3825 0.3518 0.6215; 0.3679 0.3544 0.3717; 0.3870 0.3549 0.1211; 0.4234 0.0935 0.8226; 0.3118 0.0886 0.5732; 0.4309 0.0873 0.3185; 0.3012 0.0869 0.0709; 0.1245 0.8821 0.8693; 0.1287 0.8973 0.6247; 0.1166 0.8944 0.3764; 0.1358 0.8875 0.1302; 0.1821 0.6543 0.8207; 0.0642 0.6605 0.5699; 0.1850 0.6599 0.3209; 0.0677 0.6484 0.0743; 0.1229 0.3912 0.8740; 0.1331 0.3932 0.6246; 0.1184 0.4006 0.3753; 0.1320 0.3638 0.1230; 0.1683 0.1489 0.8425; 0.0621 0.1665 0.5577; 0.1825 0.1610 0.3165"}}, "notes_on_the_results": {"doubts": ["In every method the tetragonal cell has distorted with the cell's own period, and only 7 to 22% of the Hf and Zr that could have eight bonds keep them. That can halve its permittivity.", "The tetragonal phase's atoms moved further after its cell was relaxed, which leaves a stress of 1.3 GPa in PBEsol.", "In every method the monoclinic cell lies 32 to 39% of the way from the pure phase to the tetragonal phase, so its permittivity can be far from an undistorted one's."]}, "run_times": ["one phase's search with PET-MAD, and its r²SCAN+rVV10 relaxations in our DFT code, 6 runs (95 atoms): 601 to 2,834 s each on 4 vCPUs (AMD EPYC).", "one phase's r²SCAN+rVV10 relaxations in our DFT code as a clamped film, with starts and steps from PET-MAD, 3 runs (95 atoms): 173 to 476 s each on 8 vCPUs (AMD EPYC).", "r²SCAN+rVV10 relaxations and responses to fields and strains, for 3 phases, in our DFT code (95 atoms): 5,873 s on 16 vCPUs (Intel Xeon 6975P-C).", "the phases relaxed again in r²SCAN, in our DFT code, with steps from PET-MAD (95 atoms): 227 s on 8 vCPUs (AMD EPYC).", "r²SCAN relaxations and responses to fields and strains, for 3 phases, in our DFT code (95 atoms): 2,319 s on 16 vCPUs (AMD EPYC).", "the phases relaxed again in PBEsol, in our DFT code, with steps from PET-MAD (95 atoms): 128 s on 8 vCPUs (AMD EPYC).", "PBEsol relaxations and responses to fields and strains, for 3 phases, in our DFT code (95 atoms): 1,936 s on 16 vCPUs (Intel Xeon).", "the phases relaxed again in LDA, in our DFT code, with steps from PET-MAD (95 atoms): 236 s on 8 vCPUs (AMD EPYC).", "LDA relaxations and responses to fields and strains, for 3 phases, in our DFT code (95 atoms): 1,040 s on 16 vCPUs (AMD EPYC).", "HSE06 single points in our DFT code, with a search for lower electronic states (95 atoms): 794 s on 16 vCPUs (AMD EPYC)."]}